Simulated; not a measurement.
{"step": "the O vacancy + H₂ → 2 H on its cations", "site": "a vacancy of O", "place": "0.1 Å into the GaAs from interface 1, the upper cation-terminated (001) face of GaAs under HfO₂", "stack": "HfO₂ on Ga-terminated GaAs(001)", "series": ["the reactions of one O vacancy (at O90, a vacancy of O) in a stack of HfO₂ on Ga-terminated GaAs(001), by the reagent"], "model": "The clean cell has 215 atoms and is 11.3 × 11.3 Å in the plane. It repeats 15 Å of GaAs and 13 Å of amorphous HfO₂, with no vacuum. The cell is a periodic stack of 15 Å of GaAs(001), at its own r²SCAN lattice in the plane, and 13 Å of amorphous HfO₂, of about 9.5 g/cm³. The channel's two faces have 30 Ga–O and 2 Ga–H bonds. The film has just enough oxygen to close every shell. The learned potentials NEP89 and PET-MAD melted the film and cooled it over about 160 ps, with restraints that kept the faces' chosen bonds, the layers and a small dipole, and kept it from crystallising. It was chosen from several such quenches for a clean gap and a weak field in the channel, in r²SCAN. r²SCAN made and undid 12 defects in it, to let it settle, and relaxed its atoms and its period. A real interface has many local structures, and this is only one model.", "method": "Plane-wave PAW DFT in our DFT code, with waves that fade out about a cutoff of 510 eV and end at 561, the one k-point (¼, ¼, ¼) and 0.01 eV of Gaussian smearing. A model of springs sketched routes for this step, with its possible partners and the sides from which they meet. A learned potential followed those, and proposed 4 routes. The meta-GGA r²SCAN took a single point at each one's top, and relaxed the ends of each, with all atoms free in a fixed lattice. It ran a climbing-image nudged elastic band of five inner images on 3 of them, and the one with about the lowest top is given, with a preference for the named bonds and for low ends. The screened hybrid HSE06 then relaxed that route's ends and band again. The values in the double range-separated hybrid HISS are single points on HSE06's structures. The values in r²SCAN+rVV10 and the GGA RPBE are single points on r²SCAN's structures. The periodic images of each stage's fitted dipole are removed by this study's own model of layered dielectrics. Every functional's start, top and end were solved with a search for lower electronic states. This is one step at one site of one model, and another mechanism can be lower. The energies have no vibrations, tunnelling or temperature.", "known_errors": "Against 10 measured activation energies of H₂'s reaction with dangling bonds and of the H's loss, with zero-point terms, HSE06 was 0.35 eV off on average (16% of their size). That missed our marks, but beat predicting no change between like cases. The others' mean misses were: HISS 0.36 eV (17%), r²SCAN 0.39 eV (18%). At the Si and Ge of a channel, its barriers counted from H₂ in the gas were on average 0.33 eV too low (21%), and its energies to free an H atom 0.48 eV too high (18%). Some of the measured barriers count from H₂ dissolved in the oxide, which could move that first error by 0.1 eV (6%) either way. Those are all in Si, SiGe, SiC or SiO₂, and no other material's, passivant's or step's energy was checked. In 162 cases drawn at random, a wider search from another seed found a top over 0.1 eV lower in r²SCAN for 11, by up to 1.05 eV (65% of its barrier). In 124 cases, VASP's r²SCAN barrier on the same structures differed by 0.01 eV on average (0.9%). A site alone was relaxed once from the clean stack's structure, with no search for lower forms. ", "notes": ["In r²SCAN another route's end, with the products placed otherwise, lies 0.41 eV under this one's, so the barrier from there is that much higher."], "conventions": "The reaction energy is the end's less the start's. Each is this route's own local minimum, with the reactants or the products side by side, and their lowest form can lie well under it. Atoms keep their numbers in the clean stack, but for added ones and the site's own H, which follow those, and z runs across the layers. Each near atom is given in one periodic image, so a bond may cross the cell's edge. An IAO charge is an atom's charge in our DFT code's intrinsic atomic orbitals.", "bonds_in_HSE06": {"broken": ["Ga81–Ga88", "O121–Hf126", "H216–H217"], "formed": ["Ga81–H217", "Ga88–O121", "Hf205–H216", "Hf205–H217", "Hf213–H216"]}, "barrier_eV": {"HSE06": 1.51, "HISS": 1.65, "r²SCAN": 1.45, "r²SCAN+rVV10": 1.44, "RPBE": 1.5}, "reverse_barrier_eV": {"HSE06": 1.18, "HISS": 1.4, "r²SCAN": 1.12, "r²SCAN+rVV10": 1.1, "RPBE": 0.97}, "reaction_energy_eV": {"HSE06": 0.33, "HISS": 0.26, "r²SCAN": 0.33, "r²SCAN+rVV10": 0.33, "RPBE": 0.53}, "eV over the neutral site alone and H₂ in the gas": {"start": {"HSE06": 0.44, "HISS": 0.41, "r²SCAN": 0.38, "r²SCAN+rVV10": 0.27, "RPBE": 0.71}, "end": {"HSE06": 0.77, "HISS": 0.66, "r²SCAN": 0.71, "r²SCAN+rVV10": 0.6, "RPBE": 1.24}}, "agreement_of_the_functionals": {"spread_of_the_barrier": "0.21 eV, or 14% of HSE06's barrier", "all_give_the_reaction_energy_one_sign": true}, "paths": {"HSE06": {"distance_along_it_angstrom": [0.0, 1.79, 3.2, 5.07, 6.67, 8.21, 9.59], "uncorrected_energy_eV": [0.0, 0.1, 0.21, 0.56, 0.75, 1.5, 0.32], "lengths_angstrom": {"Ga81–Ga88": [2.67, 2.67, 2.71, 2.72, 2.76, 3.39, 3.71], "Ga81–H216": [2.85, 3.43, 3.14, 2.98, 2.77, 2.52, 2.96], "Ga81–H217": [2.9, 2.7, 3.23, 2.7, 2.44, 1.8, 1.62], "Ga88–O121": [2.68, 2.67, 2.66, 2.65, 2.22, 1.93, 1.93], "Ga88–H217": [5.54, 5.19, 5.62, 4.61, 3.63, 3.09, 2.27], "O121–Hf126": [2.32, 2.32, 2.32, 2.31, 2.71, 3.37, 3.45], "Hf205–H216": [4.52, 4.4, 3.85, 2.89, 2.51, 2.04, 1.99], "Hf205–H217": [4.56, 3.97, 4.42, 3.33, 2.49, 2.05, 2.46], "Hf213–H216": [5.58, 4.96, 3.93, 2.91, 2.64, 2.34, 2.03], "H216–H217": [0.75, 0.75, 0.74, 0.74, 0.75, 1.06, 2.71]}}, "r²SCAN": {"distance_along_it_angstrom": [0.0, 3.27, 4.85, 6.49, 8.01, 9.39], "uncorrected_energy_eV": [0.0, 0.09, 0.27, 0.54, 0.71, 1.44, 0.32], "lengths_angstrom": {"Ga81–Ga88": [2.66, 2.66, 2.7, 2.71, 2.75, 3.39, 3.69], "Ga81–H216": [2.87, 3.41, 3.11, 2.99, 2.77, 2.52, 2.96], "Ga81–H217": [2.91, 2.69, 3.13, 2.71, 2.41, 1.79, 1.61], "Ga88–O121": [2.67, 2.66, 2.64, 2.65, 2.28, 1.94, 1.93], "Ga88–H217": [5.53, 5.17, 5.44, 4.61, 3.59, 3.09, 2.25], "O121–Hf126": [2.32, 2.32, 2.32, 2.31, 2.64, 3.35, 3.42], "Hf205–H216": [4.49, 4.4, 3.71, 2.9, 2.51, 2.04, 1.99], "Hf205–H217": [4.54, 3.97, 4.26, 3.33, 2.5, 2.05, 2.45], "Hf213–H216": [5.55, 4.95, 3.79, 2.91, 2.61, 2.33, 2.02], "H216–H217": [0.75, 0.75, 0.74, 0.74, 0.74, 1.06, 2.71]}}}, "hydrogen's_vibrations_in_r²SCAN": {"moving_atoms_with_all_others_held": ["H216", "H217"], "harmonic_modes_per_cm": {"start": [295, 341, 425, 480, 627, 4281], "top": ["693i", 706, 1040, 1283, 1334, 1481], "end": [529, 799, 887, 1278, 1455, 1688], "H₂ in the gas": [4437]}, "zero_point_energy_to_add_eV": {"barrier": {"H": -0.038, "D": -0.027}, "top_over_H₂_in_the_gas": {"H": 0.09, "D": 0.06}, "reverse_barrier": {"H": -0.049, "D": -0.035}, "reaction_energy": {"H": 0.012, "D": 0.008}}}, "rates": {"about": "Estimates as (kT/h) exp(−barrier/kT), with any zero-point term above, and with no entropy or tunnelling. They are for atoms that already lie as at that end, so the supply of a reactant isn't in them. A barrier under 0.15 eV has none, nor has a path with no top between its ends, or an end that is held or that lies over a dip. The isotope ratio is from the harmonic partition functions of the modes above. An error of 0.1 eV is a factor of 18 at 125 °C, and of 6 at 400 °C.", "forward at 125 °C": {"log10_per_second": {"HSE06": -5.7, "HISS": -7.5, "r²SCAN": -5.0, "r²SCAN+rVV10": -4.8, "RPBE": -5.6}, "spread_in_decades": 2.7, "rate_over_that_with_D_for_every_moving_H": 2.6}, "forward at 400 °C": {"log10_per_second": {"HSE06": 2.1, "HISS": 1.1, "r²SCAN": 2.6, "r²SCAN+rVV10": 2.7, "RPBE": 2.2}, "spread_in_decades": 1.6, "rate_over_that_with_D_for_every_moving_H": 2.2}, "reverse at 125 °C": {"log10_per_second": {"HSE06": -1.4, "HISS": -4.2, "r²SCAN": -0.6, "r²SCAN+rVV10": -0.4, "RPBE": 1.3}, "spread_in_decades": 5.5, "rate_over_that_with_D_for_every_moving_H": 1.7}, "reverse at 400 °C": {"log10_per_second": {"HSE06": 4.7, "HISS": 3.0, "r²SCAN": 5.1, "r²SCAN+rVV10": 5.3, "RPBE": 6.3}, "spread_in_decades": 3.3, "rate_over_that_with_D_for_every_moving_H": 1.5}}, "electrons_in_HSE06": {"gap of GaAs, eV": 1.25, "start": {"iao_charges": {"H216": 0.02, "H217": 0.02, "Ga88": 0.33, "Ga81": 0.24, "Hf205": 1.46}}, "top": {"iao_charges": {"H216": -0.14, "H217": 0.02, "Ga88": 0.6, "Ga81": 0.21, "Hf205": 1.32}, "localised orbitals over the valence edge of GaAs": [{"eV": 0.01, "spin": "both", "filling": 1.0, "largest_shares": {"H216": 0.17, "Ga81": 0.14, "H217": 0.14, "As78": 0.07}}]}, "end": {"iao_charges": {"H216": -0.29, "H217": -0.16, "Ga88": 0.63, "Ga81": 0.39, "Hf205": 1.41}}}, "ends_in_HSE06": {"start": [{"atom": "H216", "bonds_angstrom": {"H217": 0.75}}, {"atom": "H217", "bonds_angstrom": {"H216": 0.75}}, {"atom": "Ga88", "bonds_angstrom": {"O100": 1.933, "As80": 2.515, "As79": 2.537, "Ga81": 2.673}, "bond_angles_degrees": [92.5, 96.7, 103.9, 111.8, 113.0, 134.2]}, {"atom": "Ga81", "bonds_angstrom": {"O93": 1.895, "As75": 2.448, "As78": 2.494, "Ga88": 2.673}, "bond_angles_degrees": [99.2, 104.8, 108.7, 111.1, 115.4, 116.2]}, {"atom": "Hf205", "bonds_angstrom": {"O203": 1.959, "O129": 2.014, "O177": 2.045, "O93": 2.065, "O121": 2.116}}], "end": [{"atom": "H216", "bonds_angstrom": {"Hf205": 1.994, "Hf213": 2.027}, "bond_angles_degrees": [105.6]}, {"atom": "H217", "bonds_angstrom": {"Ga81": 1.617, "Hf205": 2.455}, "bond_angles_degrees": [95.9]}, {"atom": "Ga88", "bonds_angstrom": {"O100": 1.867, "O121": 1.926, "As80": 2.468, "As79": 2.572}, "bond_angles_degrees": [81.1, 98.7, 103.1, 118.6, 119.6, 135.8]}, {"atom": "Ga81", "bonds_angstrom": {"H217": 1.617, "O93": 1.835, "As75": 2.389, "As78": 2.394}, "bond_angles_degrees": [95.8, 95.9, 102.0, 117.9, 120.4, 124.1]}, {"atom": "Hf205", "bonds_angstrom": {"O203": 1.963, "H216": 1.994, "O177": 2.056, "O121": 2.084, "O129": 2.092, "O93": 2.164, "H217": 2.455}}]}, "near_atoms_in_HSE06_angstrom": {"start": {"H217": [3.48, 1.02, -1.07], "H216": [2.92, 1.51, -1.06], "Ga81": [1.19, -0.75, -0.97], "Hf205": [0.79, -1.12, 1.94], "O93": [2.09, -0.22, 0.61], "O92": [-2.1, 1.34, -0.27], "O203": [-0.93, -0.19, 1.89], "As78": [0.44, 1.29, -2.19], "Hf213": [-1.86, 1.49, 1.81], "O121": [1.27, -3.09, 1.31], "Ga86": [-1.05, 2.67, -0.95], "Ga88": [-0.7, -2.56, -0.43], "As79": [-2.54, -1.48, -1.8], "O98": [-0.66, 3.02, 0.87], "O177": [0.34, 3.04], "Ga70": [-1.18, -0.11, -3.4], "Hf159": [3.28, 0.95, 1.77], "O129": [0.66, -2.19, 3.64], "O140": [-0.52, 2.34, 3.39], "O157": [2.41, 2.81, 1.87], "As75": [3.1, -1.58, -2.25], "O100": [-1.36, -3.39, 1.19], "Hf117": [0.72, 3.86, 2.09], "Hf174": [0.11, -4.02, 2.67], "As80": [0.31, -4.25, -2.0], "Hf215": [0.95, 1.19, 4.71], "Ga65": [1.87, 2.79, -3.46], "O114": [3.42, -2.32, 2.66], "O94": [4.8, 2.09, 1.01], "Hf137": [2.61, -2.38, 4.53], "As73": [3.2, 4.18, -1.89], "As74": [-5.27, 1.43, -2.02], "Ga66": [4.62, -0.05, -3.43], "Ga82": [4.98, 3.06, -0.52], "Hf126": [3.15, -4.26, 1.97]}, "top, those over 0.1 Å from the start": {"H217": [0.0, 0.0, 0.0], "H216": [0.09, 0.8, 0.68], "Ga81": [1.39, -0.51, -1.04], "Hf205": [0.59, -0.85, 1.77], "O93": [2.31, -0.24, 0.59], "O203": [-1.27, -0.33, 2.18], "As78": [0.54, 1.49], "O121": [0.61, -2.77, 0.94], "Ga88": [-0.84, -2.96, -0.32], "As79": [-2.41, -1.48], "O98": [-0.69, 3.19, 0.89], "O177": [1.64, 0.41, 3.0], "Ga70": [-1.05, -0.05, -3.33], "O129": [0.71, -2.11, 3.41], "O100": [-1.59, -3.85, 1.16], "Hf174": [0.03, -3.92, 2.58], "Ga65": [1.91, 2.91, -3.53], "O114": [3.5, -2.44, 2.58], "Hf137": [2.56, -2.35, 4.41], "Hf126": [3.31, -4.43, 2.07]}, "end, those over 0.1 Å from the start": {"H217": [0.14, -1.01, -0.64], "H216": [0.11, 1.03, 1.14], "Ga81": [1.52, -0.3, -1.09], "Hf205": [0.54, -0.81, 1.78], "O93": [2.23, -0.18, 0.59], "O203": [-1.36, -0.45, 2.14], "As78": [0.48, 1.53, -2.24], "Hf213": [-1.76, 1.42, 1.81], "O121": [0.54, -2.72, 0.95], "Ga86": [-1.06, 2.78, -0.87], "Ga88": [-0.89, -3.01, -0.31], "As79": [-2.44, -1.51], "O98": [-0.76, 3.29, 0.89], "Ga70": [-1.09, -0.07, -3.32], "O129": [0.67, -2.09, 3.42], "O157": [2.41, 2.79, 1.99], "As75": [3.19, -1.54, -2.26], "O100": [-1.61, -3.9, 1.17], "Hf174": [0.01, -3.9, 2.59], "Ga65": [1.92, 2.92, -3.54], "O114": [3.49, -2.44, 2.58], "Hf137": [2.53, -2.32, 4.4], "Ga82": [4.93, 2.97, -0.54], "Hf126": [3.31, -4.43, 2.09]}}, "other_routes_in_r²SCAN": ["Its top lies 0.13 eV over the given one's.", "Its top lies 0.17 eV over the given one's."], "run_times": ["r²SCAN relaxation in our DFT code (215 atoms): 188 s on 16 vCPUs (AMD EPYC).", "r²SCAN single point with a search for lower states in our DFT code, 5 runs (214 to 216 atoms): 187 to 945 s each on 32 vCPUs (AMD EPYC, Intel Xeon).", "sketches of the reaction's routes from a model of springs: 5 s on 2 vCPUs (AMD EPYC).", "searches for saddles and their ends with a learned potential, and not DFT (216 atoms): 26 s on one shared H100.", "r²SCAN single point in our DFT code, 4 runs (216 atoms): 71 to 213 s each on 16 vCPUs (AMD EPYC, Intel Xeon, Intel Xeon 6975P-C).", "r²SCAN relaxation of a reaction's end in our DFT code, 9 runs (214 to 216 atoms): 194 to 550 s each on 16 vCPUs (AMD EPYC, AMD EPYC 9755, Intel Xeon, Intel Xeon 6975P-C).", "r²SCAN elastic band in our DFT code, 3 runs (216 atoms): 1,052 to 1,427 s each on 32 vCPUs (AMD EPYC).", "HSE06 relaxation in our DFT code (215 atoms): 30 s on one H200.", "HSE06 single point with a search for lower states in our DFT code (215 atoms): 75 s on one H200.", "HSE06 relaxation of a reaction's end in our DFT code, 2 runs (216 atoms): 384 to 481 s each on 32 vCPUs (AMD EPYC).", "HSE06 elastic band in our DFT code (216 atoms): 170 s on one H100.", "HSE06 single point with a search for lower states in our DFT code, 4 runs (214 to 216 atoms): 67 to 69 s each on one H100.", "HSE06 relaxation of a reaction's end in our DFT code (214 atoms): 23 s on one H100.", "HISS single point with a search for lower states in our DFT code, 4 runs (214 to 216 atoms): 84 to 88 s each on one H100.", "HISS single point with a search for lower states in our DFT code (215 atoms): 84 s on one H200.", "RPBE single point with a search for lower states in our DFT code, 5 runs (214 to 216 atoms): 89 to 259 s each on 32 vCPUs (AMD EPYC).", "r²SCAN+rVV10 single point with a search for lower states in our DFT code, 5 runs (214 to 216 atoms): 111 to 364 s each on 32 vCPUs (AMD EPYC, Intel Xeon).", "r²SCAN displacements of hydrogen in our DFT code, 3 runs (216 atoms): 457 to 623 s each on 16 vCPUs (AMD EPYC)."]}